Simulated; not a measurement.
{"formula": "Eu2ScMoO6", "space_group": "P2_1/c", "property": "relaxed structure and formation energy", "method": {"name": "r²SCAN+U (U = 2.7 eV on Mo)", "program": "dft", "known_error": "On oxides and halides with a U in our tests, it missed measured formation enthalpies by 0.03 eV per atom and volumes by 1% on average. Its competing phases and elements may have used any of our builds. Put on one zero, their energies agreed within 0.13 meV per atom in nine of ten, but about one magnetic run in fifty ended in another state."}, "notes": ["A learned potential took the relaxation's first steps, and DFT finished it. No distortion of lower symmetry was looked for, except any that an order of spins or orbitals brings, so the crystal may be unstable against one.", "The hull is built from a list of measured and predicted phases of these elements, in the same method. Most of those were relaxed by a learned potential and then loosely by DFT, which in a few left the potential's cell as it was.", "The energies of the metals with a U, and of O₂, F₂ and Cl₂, each have a shift that is fitted to measured formation enthalpies.", "A label such as O1 counts that element's sites, in the structure's order.", "Our list of phases has no other structure of this formula, so none was compared.", "r²SCAN can make the volume of a compound of divalent Eu 5% too small. It also binds trivalent Eu too weakly, by about 0.6 eV for each Eu atom beyond its usual error, in our test against measurement.", "r²SCAN+U can choose the wrong magnetic order, or give one to a crystal that really has none."], "caution": "Some of these results are doubtful; see the notes after them.", "values": {"formation_energy_eV_per_atom": -3.187, "energy_above_hull_meV_per_atom": 0, "band_gap_eV": 0.0, "states_at_fermi_level_per_eV_per_atom": 0.96, "unenhanced_sommerfeld_coefficient_mJ_per_K2_per_mol_of_atoms": 2.26, "density_g_per_cm3": 7.04, "volume_Å3_per_atom": 12.76, "magnetic_order": "ferromagnetic", "kind_of_order_is_decided_in_this_method": false, "net_moment_μB_per_formula_unit": 15.0, "dimensions_of_bonding": 3, "is_polar": false, "nearest_neighbours_Å": {"Mo–O": 2.01, "Sc–O": 2.07, "Eu–O": 2.38}, "neighbours": {"Eu": "8 O at 2.38 to 2.80 Å [2 more O at 3.28 to 3.37 Å]", "Sc": "6 O (2 at 2.07, 2 at 2.09 and 2 at 2.13 Å) [ScO₆ octahedron]", "Mo": "6 O (2 at 2.01, 2 at 2.02 and 2 at 2.09 Å) [MoO₆ octahedron]", "O1": "1 Mo at 2.01 Å, 1 Sc at 2.09 Å (Mo–O–Sc 149°) and 2 Eu at 2.38 and 2.50 Å", "O2": "1 Mo at 2.02 Å, 1 Sc at 2.13 Å (Mo–O–Sc 151°) and 3 Eu (1 at 2.42, 1 at 2.69 and 1 at 2.80 Å)", "O3": "1 Sc at 2.07 Å, 1 Mo at 2.09 Å (Sc–O–Mo 149°) and 3 Eu (1 at 2.39, 1 at 2.69 and 1 at 2.78 Å)"}, "shortest_distances_of_other_pairs_Å": {"Eu–Mo": 3.27, "Eu–Sc": 3.28, "Eu–Eu": 3.93, "Sc–Mo": 3.96}, "lowest_mixture_of_other_formulas": [{"formula": "Eu3Sc2O7", "space_group": "Cmc2_1", "share_of_atoms": 0.4, "formation_energy_eV_per_atom": -3.578, "structure_is_by_analogy": true}, {"formula": "EuMoO3", "space_group": "P2_1/c", "share_of_atoms": 0.333, "formation_energy_eV_per_atom": -2.7, "structure_is_by_analogy": true}, {"formula": "Eu2Mo2O7", "space_group": "Fd-3m", "share_of_atoms": 0.183, "formation_energy_eV_per_atom": -2.696, "structure_is_from": "the Materials Project"}, {"formula": "Sc2O3", "space_group": "Ia-3", "share_of_atoms": 0.083, "formation_energy_eV_per_atom": -3.946, "structure_is_from": "the Materials Project"}], "energy_above_that_mixture_meV_per_atom": -33}, "structure": {"cell": {"a": 5.594, "b": 5.757, "c": 9.674, "beta": 125.02}, "sites": [["Eu", "4e", 0.2614, 0.0471, 0.7513], ["Sc", "2a", 0, 0, 0], ["Mo", "2d", 0.5, 0, 0.5], ["O", "4e", 0.1636, 0.03, 0.2556], ["O", "4e", 0.2549, 0.6976, 0.0461], ["O", "4e", 0.3468, 0.2016, 0.049]], "relaxed_in": "r²SCAN+U (U = 2.7 eV on Mo)", "before_relaxation": {"source": "a guess, made by putting other elements into another crystal's structure, and relaxing or resizing it with learned potentials", "space_group": "P2_1/c", "cell": {"a": 5.584, "b": 5.721, "c": 9.701, "beta": 125.05}, "sites": [["Eu", "4e", 0.2614, 0.0484, 0.7494], ["Sc", "2a", 0, 0, 0], ["Mo", "2d", 0.5, 0, 0.5], ["O", "4e", 0.1671, 0.026, 0.2555], ["O", "4e", 0.2571, 0.7029, 0.046], ["O", "4e", 0.3468, 0.2123, 0.0474]]}}, "notes_on_the_results": {"notes": ["One compound that might be among its lowest competing phases, Eu₄Mo₄O₁₁ (from the Materials Project, space group Pbam, with 76 atoms in its primitive cell), went uncalculated, so the energy above the hull may be too low.", "The states at the Fermi level are averaged over about 0.1 eV. Its bands overlap so little that this average may be what gives it most of them, so they and the Sommerfeld coefficient are only rough.", "Through its 8 O, Eu shares faces with 1 Sc and 1 Mo, edges with 4 Eu, 2 Sc and 2 Mo, and corners with 6 Eu, 1 Sc and 1 Mo. Through its 6 O, Sc shares faces with 2 Eu, edges with 4 Eu, and corners with 2 Eu and 6 Mo. Through its 6 O, Mo shares faces with 2 Eu, edges with 4 Eu, and corners with 2 Eu and 6 Sc.", "The formation energy is relative to distorted bcc Eu (antiferromagnetic in r²SCAN), hcp Sc (ferromagnetic in r²SCAN, unlike the real metal; the moments lower that metal by about 40 meV per Sc atom), Mo's fitted energy and O₂'s fitted energy.", "The relaxed crystal is itself among the listed phases, one built by analogy with a form of Sr₂ScTaO₆.", "Its Eu has a moment of about 6 μB, which marks it as trivalent, or nearly so. The real trivalent ion has no moment in its ground state, since its orbital moment, which is left out here, cancels its spin. r²SCAN+U also puts its one empty majority-spin 4f level at or just above the Fermi level, which closes any real gap or makes it far too narrow.", "The magnetic order is undecided, since the lowest states are too close to rank with confidence.", "Occupations of the d shells' natural orbitals, out of 1 for each spin, with U = 2.7 eV on Mo: Mo, majority 0.97, 0.95, 0.37, 0.34, 0.31 and minority 0.33, 0.32, 0.20, 0.17, 0.15.", "The electrons with a U may settle in several states, and this is the lowest that a search found in this cell.", "Any gap is under 0.05 eV, as the valence and conduction bands touch or nearly do. They are at most 0.01 eV apart. r²SCAN puts europium's filled 4f states too high, which often closes a gap, and then makes its magnetic order unreliable. In that functional the crystal's electrons nearly fill whole bands, so the real one may well be a semiconductor."]}, "run_times": {"relaxation_and_ground_state": ["The learned potential PET-OMat, first guess at the structure, which DFT may not use (20 atoms): 7 s on 4 vCPUs (AMD EPYC).", "r²SCAN+U single point, 10 runs (20 atoms, spin-polarised): from 16 s (24 k-points, light settings) to 3.6 min (36 k-points) on 4 vCPUs (Intel Xeon), summing to 10 min.", "r²SCAN+U single point, 26 runs (spin-polarised): from 11 s (20 atoms, 96 k-points, light settings) to 2.7 min (40 atoms, 180 k-points) on 16 vCPUs, summing to 22 min.", "r²SCAN+U search for the lowest filling of the orbitals, 2 runs (20 atoms, 12 k-points, spin-polarised, light settings): 50 s to 11 min each on 4 vCPUs (Intel Xeon).", "r²SCAN+U relaxation, 4 runs (spin-polarised): from 58 s (20 atoms, 150 k-points, 8 steps) to 5.6 min (40 atoms, 180 k-points, 7 steps) on 16 vCPUs (Intel Xeon), summing to 9.4 min.", "r²SCAN+U single point with band energies, 3 runs (20 atoms, 360 k-points, spin-polarised): from 55 s (bands at 15 k-points) to 82 s (bands at 227 k-points) on 16 vCPUs (Intel Xeon), summing to 3.4 min.", "Together these used 11 vCPU-hours."]}}